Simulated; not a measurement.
{"formula": "Ca2Al2Sn2O9", "space_group": "Pbcn", "property": "point defect", "of": {"defect": "Ga on Sn's site"}, "method": {"name": "HSE06 supercell at one k-point, with the atoms held where r²SCAN left them after a search in PBEsol, and corrected for its size", "program": "VASP 6.6.1, with our DFT code for the band gap and the permittivities, and pydefect 0.10.1 for the correction", "known_error": "Only two deep acceptors' levels were checked, which were 0.06 and 0.13 eV deeper than measured; it binds localised holes less deeply than our study in r²SCAN, by up to 2 eV in the widest gaps."}, "notes": ["Charges from +3 to −1 were calculated, in a supercell of 120 atoms whose images lie 10.5 Å apart. There, at one mean-value k-point, away from Γ, VASP relaxed 15 defect structures with PBEsol, and then, with r²SCAN, the best at each charge that the defect held. A relaxation stops, often at its first step in the second functional, once it is predicted to gain under 4 meV more in the first or 8 meV in the second, and that gain is counted. One that runs out of steps may have up to 50 meV left. The size correction (after Kumagai and Oba) uses a static permittivity of 9.0 to 9.9 by axis.", "This Ga has no valence electron left to give once the defect's charge is −1, so at +1 the further holes are on the host's atoms. Only the nearest neighbours are listed, so longer bonds may be left out.", "The remaining notes are on the crystal's structure and ground state.", "The gap in r²SCAN is typically 20 to 30% too narrow, by our tests."], "caution": "Some of these results are doubtful; see the notes after them.", "values": {"host_band_gap_eV": 4.84, "stable_charges": null, "transition_levels": [{"charges": "+2/+1", "above_valence_band_eV": null, "below_conduction_band_eV": null}, {"charges": "+1/-1", "above_valence_band_eV": null, "below_conduction_band_eV": null}]}, "structure": {"cell": {"a": 8.995, "b": 5.5, "c": 14.914}, "sites": [["Ca", "8d", 0.0669, 0.1376, 0.1459], ["Al", "8d", 0.1568, 0.3093, 0.5286], ["Sn", "8d", 0.1554, 0.3661, 0.834], ["O", "4c", 0, 0.4732, 0.25], ["O", "8d", 0.0146, 0.2279, 0.9259], ["O", "8d", 0.1618, 0.3089, 0.4095], ["O", "8d", 0.1674, 0.0353, 0.7723], ["O", "8d", 0.2271, 0.4199, 0.0717]], "relaxed_in": "r²SCAN", "starting_structure": "a measured one from the Crystallography Open Database"}, "ground_state": {"method": "r²SCAN", "program": "our DFT code", "energy_above_hull_meV_per_atom": 0, "magnetic_order": "none"}, "notes_on_the_results": {"notes": ["VASP then ran HSE06 on five of the defect's structures and on the perfect cell, with the atoms held. Those are the states that were stable in r²SCAN or might become so, and the hybrid hasn't tested any other charge. The valence-band top is the perfect cell's highest level, moved by r²SCAN's step from its k-point to the true top, and the gap of 4.8 eV is HSE06's by our DFT code. These values leave out spin–orbit coupling, which hardly changes the ground state's gap.", "The study in r²SCAN has these doubts. The closed shell at a charge of +1 came out unstable beside a stable open one, from whose structure it wasn't started. So a lower form or spin of it may have been missed, and its energy and levels aren't settled. By this method a hole also traps itself in the perfect crystal, by 0.80 eV, so no more than the rest of its depth binds it to the defect. The hybrid ran only on its structures, so a level beside a charge of +1 isn't settled here either.", "As the Fermi level rises through the gap, the defect's charge seems to go from +2 to +1, then −1. (+2/+1) isn't settled, and came out 0.41 eV above the valence-band top and 4.42 eV below the conduction-band bottom. (+1/−1) isn't settled, and came out 1.15 eV above the valence-band top and 3.69 eV below the conduction-band bottom. It takes more than one electron at once, but there the charge 0 lies 0.03 eV higher, so near that a negative U isn't shown.", "Counting from the valence-band top, the study from r²SCAN's energies, in the same gap, has (+2/0) unsettled at 0.48 eV; (0/−1) at 1.69 eV. That study's energy at a charge of 0 isn't plain r²SCAN's, whose self-interaction tends to spread a carrier. The trapped hole's energy is taken from its orbital, as calculated in the same structure without that carrier. Not all of that study's levels are settled.", "At a charge of −1, it has 6 O at 1.95 to 2.27 Å, where Sn had 6 O at 2.02 to 2.21 Å. At a charge of +1, it has 4 O at 1.84 to 1.91 Å, where Sn had 6 O at 2.02 to 2.21 Å (of which 2 O are now 2.33 to 2.72 Å away), and lies 0.5 Å off the site, and one O atom has moved 1.3 Å off its site, and two O have formed a bond of 1.52 Å. At a charge of +2, with one unpaired electron and 75% of the atoms' spin on two O, it has 4 O at 1.82 to 1.88 Å, where Sn had 6 O at 2.02 to 2.21 Å (of which 2 O are now 2.45 to 2.86 Å away), and lies 0.6 Å off the site, and one O atom has moved 1.5 Å off its site, and two O have formed a bond of 1.43 Å.", "At a charge of +2, HSE06 leaves a force of 1.0 eV/Å, net of any in the perfect cell, on an atom, so that state might gain up to some tenths of an eV by relaxing. With self-interaction taken out, the study in r²SCAN traps a hole 1.69 eV from the valence-band top, at a charge of 0. Methods can differ by half an eV or more on such a carrier, even on one structure.", "HSE06 often makes so wide a gap too narrow, by a few tenths of an eV or, in the widest, by over 2 eV, so levels may lie further from one edge or both than is given, and one just inside the true gap may be missed."]}, "run_times": {"this_property": ["Our DFT code, HSE06 single point with band energies (60 atoms, 8 k-points, bands at 1 k-point): 2.9 min on 32 vCPUs (Intel Xeon).", "Our DFT code, r²SCAN single point with band energies (60 atoms, 30 k-points, bands at 4 k-points): 17 s on 16 vCPUs (Intel Xeon).", "Our DFT code, r²SCAN DFPT Γ-point phonons, permittivity and Born charges with their ground state (60 atoms, 12 k-points, further k-points of its own for the field's response): 10 s on one H100 GPU.", "pydefect, finite-size charge corrections, 27 runs: 2 to 4 s each on 4 vCPUs (AMD EPYC), summing to 68 s.", "Its runs, timed or not, include those on the perfect crystal, and the semilocal search for the defect's structures."]}}